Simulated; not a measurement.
{"formula": "Na3P", "space_group": "P6_3/mmc", "property": "large polarons", "method": {"name": "r²SCAN, by Fröhlich's model and Feynman's solution of it, from the band masses, the Born charges and the vibrations at Γ", "program": "dft", "known_error": "In our tests on six simple semiconductors and halides, the electrons' coupling lay within 20% of the value that follows from measurements in five (listed by Devreese, arXiv:cond-mat/0004497) and was half of it in CuCl (whose measured phonon we took from memory), and holes, edges of d or f bands and compounds of Pb, Bi or Po weren't tested."}, "notes": ["Masses are in electron masses, at the polar phonons' energy from each band edge, and α is the Fröhlich coupling. The model leaves out short-range forces, which can trap a carrier whatever its α."], "caution": "Some of these results are doubtful; see the notes after them.", "values": {"electron_frohlich_coupling": 0.606, "electron_polaron_binding_meV": 18, "electron_polaron_mass_m_e": 0.16, "hole_frohlich_coupling": 2.17, "hole_polaron_binding_meV": 66, "hole_polaron_mass_m_e": 4.5, "mean_longitudinal_polar_phonon_meV": 30}, "structure": {"cell": {"a": 4.928, "c": 8.775}, "sites": [["Na", "2b", 0, 0, 0.25], ["Na", "4f", "1/3", "2/3", 0.5804], ["P", "2c", "1/3", "2/3", 0.25]], "relaxed_in": "r²SCAN", "starting_structure": "a measured one from the Crystallography Open Database"}, "ground_state": {"method": "r²SCAN", "program": "dft", "energy_above_hull_meV_per_atom": 0, "magnetic_order": "none"}, "notes_on_the_results": {"notes": ["ε∞ is 6.41 and ε₀ is 12.3, and 1/ε∞ − 1/ε₀, as a mean over directions, is 0.0748. The longitudinal polar modes that screen most lie between 21 and 34 meV.", "Electrons, at Γ: the conductivity mass is 0.14, and α uses ⟨√m⟩² = 0.14. Summed over the polar modes, α is 0.61, and with a mean phonon of 30 meV the length √(ħ/2mω) is 30.2 Å. The polaron is bound by 18.1 meV, and its mass is 0.16.", "Holes, at Γ: the conductivity mass is 2.5, and α uses ⟨√m⟩² = 1.8, over 2 bands. Summed over the polar modes, α is 2.17, and with a mean phonon of 30 meV the length √(ħ/2mω) is 8.4 Å. The polaron is bound by 66.3 meV, and its mass is 4.5. With the band's anisotropy, the coupling is taken to add to the polaron's mass as α = 2.81 would in a round band. The bands' mixing, which is left out, would make the polaron heavier. By direction and band, the masses run from about 0.16 to 6.7 or more, so one mass stands for them only roughly.", "With so narrow a calculated gap, ε∞ and a light band's mass can be far off, and the polarons' values with them.", "The remaining notes are on the crystal's structure and ground state.", "At its size, the gap in r²SCAN is typically 20 to 40% too narrow, by our tests, and can be under half the real one."]}, "run_times": {"this_property": ["r²SCAN DFPT Γ-point phonons, permittivity and Born charges with their ground state (8 atoms, 196 k-points, 405-point k-mesh for the density and further k-points of its own for the field's response): 70 s on 16 vCPUs (Intel Xeon).", "r²SCAN single point with band energies (8 atoms, 196 k-points, bands at 42 k-points): 7 s on 4 vCPUs (AMD EPYC).", "Together these used 19 vCPU-minutes."]}}